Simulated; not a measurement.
{"formula": "NaP4N7", "space_group": "Pmn2_1", "property": "band gap", "method": {"name": "HSE06, without phonons or spin–orbit coupling, but for the values that name the coupling", "program": "dft", "known_error": "In our tests on crystals other than halides to which it gave 4 to 6 eV, HSE06 missed 14 measured band gaps by 0.4 eV on average, nearly always too narrow, and 28 edges of absorption by as much, either way."}, "notes": ["HSE06's band edges were sought on its k-mesh, at points where the ground state's bands lie at or near their edges, and where its own levels pointed to a narrower gap. So a place that symmetry doesn't fix is usually taken from those bands, and is only rough.", "Coordinates of k are in the reciprocal axes of the conventional cell."], "structure": {"cell": {"a": 12.086, "b": 4.92, "c": 4.641}, "sites": [["Na", "2a", 0, 0.1475, 0], ["P", "4b", 0.1181, 0.6708, 0.4323], ["P", "4b", 0.2484, 0.8214, 0.9059], ["N", "2a", 0, 0.7571, 0.3177], ["N", "4b", 0.1336, 0.7476, 0.765], ["N", "4b", 0.1453, 0.3606, 0.3548], ["N", "4b", 0.2163, 0.8724, 0.2614]], "relaxed_in": "r²SCAN", "starting_structure": "a calculated one from the Alexandria database"}, "values": {"band_gap_eV": 5.8, "gap_type": "indirect", "valence_top_at": "near k = (0, 0.5, 0.44)", "conduction_bottom_at": "near k = (0, 0.01, 0.38)", "least_direct_gap_eV": 5.89, "least_direct_gap_at": "near k = (0.2, 0.02, 0.39)", "band_gap_with_spin_orbit_eV": 5.8}, "ground_state": {"method": "r²SCAN", "program": "dft", "energy_above_hull_meV_per_atom": 9, "band_gap_eV": 4.9, "magnetic_order": "none"}, "notes_on_the_results": {"notes": ["Spin–orbit coupling doesn't change the gap in r²SCAN on this structure, and so is taken not to change HSE06's.", "The remaining notes are on the crystal's structure and ground state.", "The crystal lies 9 meV per atom above another structure of this formula, one from the Materials Project in space group C2/c."]}, "run_times": {"this_property": ["HSE06 single point with band energies (24 atoms, 18 k-points, bands at 13 k-points): 34 s on 16 vCPUs (Intel Xeon).", "r²SCAN+SOC single point with band energies (24 atoms, 32 k-points, with a search for the band edges over many further k-points): 28 s on 16 vCPUs (AMD EPYC).", "Together these used 17 vCPU-minutes.", "Of these, the runs added for a study of the band edges with spin–orbit coupling (methods run: r²SCAN+SOC) used 7.5 vCPU-minutes.", "A calculation may also rest on runs that weren't added for it."]}}